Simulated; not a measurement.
{"formula": "SrIrO3", "space_group": "C2/c", "property": "pair of antisites", "of": {"defect": "Ir and Sr on each other's sites", "ends_as": "another defect, in which an exchanged atom lies far from the site that it was given", "charge": 0}, "method": {"name": "r²SCAN supercell, relaxed in a fixed cell", "program": "dft", "known_error": "It wasn't checked against measurement; in our tests larger cells changed it by up to 0.52 eV, and may change it by more where the two atoms aren't neighbours or leave their sites."}, "notes": ["Those differ slightly, which adds to the error of any difference between the runs, and can by itself fail a check.", "Two nearby atoms of unlike elements, from among Ir and Sr, were exchanged in a ferromagnetic supercell of 90 atoms that repeats every 9.6 Å, and all atoms were relaxed in the fixed cell.", "An element's sites are numbered in the order in which the structure lists them.", "The values leave out spin–orbit coupling.", "The remaining notes are on the crystal's structure and ground state.", "A real form can lie above another if it is made at high pressure or temperature. DFT can also misrank two forms, as r²SCAN puts rutile above anatase, and hcp Co above bcc.", "Without a U, r²SCAN can turn an insulating oxide or halide with moments into a metal.", "r²SCAN can give a metal moments that are too large, or that the real one lacks, and can choose the wrong order."], "caution": "The crystal's structure or ground state is in some doubt; see the notes after the results.", "structure": {"cell": {"a": 5.612, "b": 9.569, "c": 14.219, "beta": 93.4}, "sites": [["Sr", "4e", 0, 0.0079, 0.25], ["Sr", "8f", 0.0156, 0.3337, 0.6003], ["Ir", "4a", 0, 0, 0], ["Ir", "8f", 0.021, 0.336, 0.1538], ["O", "4e", 0, 0.4953, 0.25], ["O", "8f", 0.0773, 0.1491, 0.094], ["O", "8f", 0.1738, 0.0939, 0.8999], ["O", "8f", 0.1972, 0.403, 0.455], ["O", "8f", 0.231, 0.2644, 0.2646]], "relaxed_in": "r²SCAN", "starting_structure": "a calculated one from the Materials Project"}, "values": {"energy_to_exchange_two_nearby_atoms_eV": 4.3}, "ground_state": {"method": "r²SCAN", "program": "dft", "energy_above_hull_meV_per_atom": 36, "magnetic_order": "ferromagnetic"}, "notes_on_the_results": {"notes": ["The cheapest pair is Ir2–Sr2 (3.25 Å), whose exchange takes 4.30 eV.", "The exchanged Ir ends 1.1 Å from the site that it was given, so the energy is that of what the swap turns into, and not of a plain pair of antisites. The distances that shorten by 0.4 Å or more, to under 3.6 Å, are 1 Ir–Ir from 3.50 to 2.56 Å, 1 Ir–Ir from 3.61 to 2.66 Å, 2 Ir–O from 2.49 to 2.00 Å, 1 Ir–O from 2.91 to 2.06 Å, 1 Ir–Sr from 4.31 to 3.49 Å, 1 O–Sr from 3.94 to 3.13 Å and 6 more, which may include new bonds. One Ir atom moves by 1.1 Å.", "The exchanged atoms' moments: Ir −0.2 μB, against +0.4 on its own site. Each is counted in a sphere whose size follows the atom's shortest bond, so part of a change can come from that. It changes the crystal's net moment by −3.61 μB.", "One Sr lies 7.7 Å away, about as far as the supercell reaches, yet its bond to one O, which is 7.3 Å from the defect, goes from 2.94 to 3.14 Å. So the distortion may be that of the defect and its copies together, and a lone one's may differ. A learned potential (PET-OMat) gave DFT its first guesses, and found no other low minimum by pushing the atoms around this pair, leaving aside any in which it goes back. Also relaxed: Ir2–Sr1 (3.37 Å) from a pushed guess, 0.01 eV higher; Ir2–Sr1 (3.43 Å) from its first guess, 0.13 eV higher; Ir2–Sr1 (3.37 Å) from its first guess, 0.25 eV higher; Ir2–Sr2 (3.32 Å) from its first guess, 0.41 eV higher; Ir2–Sr1 (3.43 Å) from a pushed guess, 0.42 eV higher; Ir2–Sr2 (3.32 Å) from a pushed guess, 0.50 eV higher; Ir1–Sr2 (3.50 Å), 0.57 eV higher; Ir2–Sr1 (3.69 Å) from its first guess, 0.57 eV higher; Ir1–Sr1 (3.56 Å), 0.76 eV higher; Ir2–Sr1 (3.69 Å) from a pushed guess, 0.96 eV higher. Part of that comparison is only on the relaxation's coarser k-points. Further pairs were relaxed only with that potential, which can't rule out Ir1–Sr2 (3.52 Å), Ir2–Sr2 (3.61 Å) and Ir2–Sr2 (3.34 Å).", "The remaining notes are on the crystal's structure and ground state.", "The crystal lies 36 meV per atom above another structure of this formula, one built by analogy with a form of CaIrO₃, in space group Cmcm.", "The ground state leaves out spin–orbit coupling, which is strong on Ir, and can change or remove the moments, and with them the order and any gap.", "A further run with spin–orbit coupling ended with markedly other moments than the ground state's, which may or may not be the coupling's doing."]}, "run_times": {"this_property": ["The learned potential PET-OMat, relaxations of a supercell with an antisite pair (90 atoms, 10 defect positions): 2.8 min on 16 vCPUs (AMD EPYC).", "r²SCAN relaxation in a fixed cell (90 atoms, 18 k-points, spin-polarised, 15 steps): 94 min on 16 vCPUs (AMD EPYC).", "r²SCAN single point, 22 runs (spin-polarised): from 22 s (30 atoms, 54 k-points) to 4.0 min (90 atoms, 18 k-points) on 16 vCPUs (AMD EPYC), summing to 67 min.", "r²SCAN single point, 4 runs (90 atoms, 128 k-points, spin-polarised): 8.5 to 9.8 min each on 32 vCPUs (AMD EPYC), summing to 38 min.", "r²SCAN relaxation in a fixed cell, 12 runs (90 atoms, 18 k-points, spin-polarised): from 5.1 min (6 steps) to 12 min (11 steps) on 16 vCPUs (AMD EPYC), summing to 92 min.", "Together these used 88 vCPU-hours.", "Its runs, timed or not, include those on the perfect crystal."]}}